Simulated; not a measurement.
{"formula": "CeMnAsO", "space_group": "P4/nmm", "property": "band gap and magnetic moments under pressure", "method": {"name": "r²SCAN, from cells of slightly less and more volume with the shape and atoms relaxed, at 0 K", "program": "dft", "known_error": "In our tests of r²SCAN on nine mostly stiff crystals without moments, the gap's dE/d ln V was on average 1.0 eV from the measured one and its dE/dP 7 meV per GPa, though a soft crystal's error per GPa can be many times that, and those tests say nothing of a magnet's slopes."}, "notes": ["The remaining notes are on the crystal's structure and ground state.", "r²SCAN leaves the 4f electron of trivalent Ce at the Fermi level, which can make an insulator a metal. A partly filled 4f shell has several states in r²SCAN, and a calculation can end in one that is up to 0.1 eV per atom above the lowest.", "Beside the open 4f shell of trivalent Ce, Eu or Yb, the gap in r²SCAN usually opens at the 4f levels, and was 4 to 8 times too narrow in our tests on five oxides.", "r²SCAN can choose the wrong magnetic order, or give one to a crystal that really has none."], "caution": "Some of these results are doubtful; see the notes after them.", "structure": {"origin_choice": 2, "cell": {"a": 4.082, "c": 8.903}, "sites": [["Ce", "2c", 0.25, 0.25, 0.3672], ["Mn", "2a", 0.75, 0.25, 0], ["As", "2c", 0.25, 0.25, 0.8307], ["O", "2b", 0.75, 0.25, 0.5]], "relaxed_in": "r²SCAN", "starting_structure": "a calculated one from the Materials Project"}, "values": {"gap_slope_with_pressure_meV_per_GPa": -43.8, "gap_slope_with_log_volume_eV": 2.84, "least_direct_gap_slope_with_log_volume_eV": 4.08, "log_moment_slope_with_log_volume": 0.45, "hydrostatic_bulk_modulus_GPa": 64.9}, "ground_state": {"method": "r²SCAN", "program": "dft", "energy_above_hull_meV_per_atom": 0, "band_gap_eV": 0.19, "magnetic_order": "antiferromagnetic"}, "notes_on_the_results": {"notes": ["With 1% less and more volume (steps of 0.01 in ln V), and the shape and atoms relaxed, in the same magnetic order, the pressure changes by +0.66 and −0.64 GPa, which is a bulk modulus of 64.9 GPa. Each 1% of volume changes a by 0.25% and c by 0.50%.", "The r²SCAN gap changes by −27 meV when squeezed and by +30 meV when stretched, so dE/d ln V is 2.84 eV and dE/dP is −43.8 meV per GPa.", "The least direct gap changes by −40 meV when squeezed and by +41 meV when stretched, so its dE/d ln V is 4.08 eV and its dE/dP is −62.8 meV per GPa.", "The integral of the spin density's size, which is 1.33 μB per atom, changes by −0.47% when squeezed and by +0.44% when stretched, so d ln m/d ln V is 0.45.", "Its elastic constants didn't settle whether the structure is mechanically stable, and these results are for it with its symmetry kept.", "The remaining notes are on the crystal's structure and ground state.", "In its magnetic order, a distortion shifts atoms by up to 0.02 Å, which is averaged out in the structure that is given."]}, "run_times": {"this_property": ["r²SCAN relaxation in a fixed cell, 6 runs (8 atoms, 252 k-points, spin-polarised): from 50 s (1 step) to 2.6 min (9 steps) on 16 vCPUs (AMD EPYC), summing to 11 min.", "r²SCAN single point with band energies, 3 runs (8 atoms, 252 k-points, bands at 175 k-points, spin-polarised): 55 to 63 s each on 16 vCPUs (AMD EPYC), summing to 2.9 min.", "Together these used 3.8 vCPU-hours."]}}